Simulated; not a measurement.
{"formula": "VOF", "space_group": "P2/m", "property": "orbital make-up of the electronic states", "method": {"name": "r²SCAN+U (U = 1 eV on V), with Löwdin's projections of the states", "program": "our DFT code", "known_error": "In our tests on eleven compounds of Cr to Ni, VASP's U, which acts on other orbitals than our DFT code's, gave the d states 1 to 9 points more of the valence edge, in one made the lowest empty state another band's, and moved the d states' centre up by up to 0.4 eV and the anion's p down by up to 0.6 in the five where those were compared, while another choice of orbitals often changes a share by 10 to 60% of itself."}, "notes": ["Our DFT code projects the states on free atoms' orbitals, made orthogonal by Löwdin's method, and our own script averages over energy, so counts and shares are approximate.", "A shell's centre is the mean energy of the middle 80% of its filled states, over all its element's atoms, and its marks are the means around their 10% and 90% points. Its count includes its share of the bonds, so a formally empty shell has one too.", "What a shell has below the lowest energy that is counted, as in the 2s bands of N, O and F, is left out, so its count can be short.", "Energies are from the valence-band top, and states are counted down to −12 eV. A shell may have gaps between its marks, so its centre is a mean and needn't be a level. Weight in a distant band can pull a mark far out, and the centre too.", "The U lowers the filled states of the shell that it acts on and raises the empty ones, so these figures depend on its size.", "The shares of the highest filled and the lowest empty state are means over any states that are degenerate with them. Those within 0.3 eV can differ, since a flatter band nearby can outweigh that state.", "The rest of the states lies in shells that aren't named, such as most elements' outer s, or in no orbital, as between the atoms. Most metals' empty p shells aren't projected on, so their neighbours' counts and shares take in part of that weight.", "The remaining notes are on the crystal's structure and ground state.", "In our tests on oxides, the gap in r²SCAN with a U missed measured ones by 0.5 eV on average, and was about as often too wide as too narrow.", "r²SCAN+U can choose the wrong magnetic order, or give one to a crystal that really has none."], "caution": "The crystal's structure or ground state is in some doubt; see the notes after the results.", "structure": {"cell": {"a": 4.645, "b": 3.043, "c": 13.979, "beta": 91.5}, "sites": [["V", "1a", 0, 0, 0], ["V", "1h", 0.5, 0.5, 0.5], ["V", "2m", 0.0261, 0, 0.333], ["V", "2n", 0.43, 0.5, 0.8328], ["O", "2m", 0.2627, 0, 0.7667], ["O", "2m", 0.3121, 0, 0.433], ["O", "2n", 0.1888, 0.5, 0.9359], ["F", "2m", 0.3153, 0, 0.1063], ["F", "2n", 0.1806, 0.5, 0.6012], ["F", "2n", 0.2314, 0.5, 0.2664]], "relaxed_in": "r²SCAN+U (U = 1 eV on V)", "starting_structure": "a calculated one from the Materials Project"}, "values": {"filled_shells": {"V 3d": {"electrons_per_atom": 3.1, "centre_eV": -2.99, "lower_mark_eV": -7.3, "upper_mark_eV": -0.7}, "O 2p": {"electrons_per_atom": 5.0, "centre_eV": -4.62, "lower_mark_eV": -6.6, "upper_mark_eV": -3.1}, "F 2p": {"electrons_per_atom": 5.6, "centre_eV": -7.26, "lower_mark_eV": -8.4, "upper_mark_eV": -5.4}}, "shares_within_0.3_eV_of_the_valence_band_top_percent": {"V 3d": 64, "O 2p": 31, "F 2p": 3, "the rest": 2}, "shares_within_0.3_eV_of_the_conduction_band_bottom_percent": {"V 3d": 87, "O 2p": 9, "F 2p": 1, "the rest": 2}, "shares_of_the_highest_filled_state_percent": {"V 3d": 61, "O 2p": 35, "F 2p": 3, "the rest": 2}, "shares_of_the_lowest_empty_state_percent": {"V 3d": 92, "O 2p": 5, "F 2p": 1, "the rest": 3}, "other_spins_edge_below_the_valence_band_top_eV": 3.14, "other_spins_edge_above_the_conduction_band_bottom_eV": 1.22, "top_and_bottom_have_opposite_spins": false}, "ground_state": {"method": "r²SCAN+U", "program": "our DFT code", "energy_above_hull_meV_per_atom": 44, "magnetic_order": "ferromagnetic"}, "notes_on_the_results": {"notes": ["The remaining notes are on the crystal's structure and ground state.", "The crystal lies 44 meV per atom above another structure of this formula, one from our own calculations in space group Pmn2_1.", "The electrons with a U may settle in several states, and this is the lowest that a search found in this cell."]}, "run_times": {"this_property": ["Our DFT code, r²SCAN+U single point with density of states (18 atoms, 210 k-points, 864-point k-mesh for the density of states, spin-polarised): 2.4 min on 16 vCPUs (Intel Xeon)."]}}